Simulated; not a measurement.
{"step": "Rh(acac)(cod)* → Rh(cyclo[CH2CH2CHCHCH2CHCHCH])(acac)* + H*", "covered_by": "O*, 14 in the cell, or 7.9 a nm²", "abbreviations": {"acac": "acetylacetonate, C5H7O2", "cod": "1,5-cyclooctadiene, C8H12"}, "face": "Rh(211)", "about": "Part of a network of reactions for the thermal atomic layer deposition of Rh on itself. The slab was cut from the crystal at rev-vdW-DF2's lattice (a = 3.811 Å), and is 8.4 Å thick, with its lowest 50% of atoms held. It has (111) terraces three atoms wide, between (100) steps. In rev-vdW-DF2's tests of this slab with Cl, CO and an adatom, a finer k-mesh than the energies' moved an energy of adsorption by up to 0.02 eV (1.3%), a wider cell (where the site was the same) by 0.006 eV (0.4%), and more held layers by 0.03 eV (1.7%), where the percentages are of those energies' mean size. The clean slab has no moment in rev-vdW-DF2, but r²SCAN+rVV10 has a magnetic state that is 2 meV an atom lower, which isn't used.", "method": "Plane-wave PAW DFT in our DFT code. rev-vdW-DF2 made the structures and vibrations, from starts that learned potentials proposed, and r²SCAN+rVV10, optB88-vdW and RPBE are single points on those structures. optB88-vdW is close kin to rev-vdW-DF2, so their agreement shows little. RPBE has no dispersion, so it binds large fragments too weakly, to the slab and to each other. A star marks what is adsorbed. Energies are electronic, with no zero-point energy unless they say so. PET-MAD ran with D3 dispersion. The slab is Rh120, with its lowest 60 atoms held, in a cell of 1.78 nm² by 30 Å, with a dipole correction. Its k-mesh is 2×2 shifted for structures and 2×2 shifted for energies, which are extrapolated from a Gaussian smearing of 0.2 eV. Each energy had a search for lower electronic states. rev-vdW-DF2's also tested for a magnet, and the other methods have spin only where it found one. In a bond or a structure the slab's atoms are marked (s) and the layer's (l), and z is from the slab's highest atom under the layer alone. Atoms count as bonded within 1.22 times the sum of their covalent radii plus 0.1 Å, and hollows of different stacking aren't told apart. Wavenumbers are with the slab held still, so by the reduced mass the stretch of a bond to one of its atoms is too low, by up to about half where that atom is much the lighter. The layer is held still too, so the stretch of a heavy atom's bond to one of its light atoms can be several times too low. The layer's copies are spectators, and whatever the equation names is added to them. Every structure has that same count, which stay whole on the slab but are arranged anew, and its energy is taken against the layer alone, as its own search arranged it, which needn't be the lowest way. What is added can squeeze the spectators into the rest of a small cell, which can cost more than on a wide face at this coverage. Only a metal atom that is added, bare or in a complex, may bond to spectators, and not if one of its ligands is their like. Any other bond to one counts as another species, and so as another step. Whether such a layer would form, or last at a process's temperature, isn't tested here. Each reactant and product is at its lowest found, in a cell of its own with the whole layer. But Rh(acac)(cod)* was sought by landing the free molecule, so a lower form may lie behind a barrier. A path may pass through such a form, and the values still count from the given one.", "the_layer_alone_in_rev-vdW-DF2": {"copies_by_their_bonds": {"O to 3 Rh": 13, "O to 2 Rh": 1}}, "search": "The learned potential PET-MAD began 18 scans and 40 guesses with the bonds half made, tried tops in 112 further arrangements of the spectators, and refined the lowest. A further search put DFT's top on the clean face among the spectators. DFT tried only the lowest few paths, and a lower one may exist. Moves between sites, of the spectators too, are taken to be faster than the step.", "known_errors": ["Against 15 barriers of small molecules on Ru, Rh, Ir and NiAl, derived from measurements (three are those of functionals that match molecular beams, one of them RPBE), the mean absolute error was 0.41 eV (46% of the mean size) in rev-vdW-DF2, 0.50 (55%) in r²SCAN+rVV10, 0.35 (39%) in optB88-vdW and 0.16 (18%) in RPBE. On average rev-vdW-DF2 put the 7 from the gas 0.56 eV (77%) too low, the 5 splittings on the surface 0.29 eV (31%) too low and the 3 recombinations 0.28 eV (22%) too high. In rev-vdW-DF2, 29 differences between them of over 0.2 eV (0.87 on average) were 58% off, and 86% had the right sign. So rev-vdW-DF2 missed our pass mark (0.2 eV and 25%, with differences under 50% off and 85% right in sign). RPBE met it. Trends between faces are barely tested. No measured case had a halogen, a precursor or a large ligand, or was on Mo or a silicide.", "In all 26 whole reactions that were checked against tabulated enthalpies (of metal halides, carbonyls and RuO₄), all four methods put the way from the gaseous precursor to the film too far uphill, by a mean 1.6 to 1.9 eV a molecule (47% to 57% of the mean size). Their spread doesn't show this error, and how it's shared among the steps is unknown.", "That check is of clean faces. Among spectators only two values were checked, water's binding among O on Ru and CO's barrier to burning among O on Rh (with 0.44 of a layer, against the measured 0.5), and the mean absolute error was 0.18 eV (20% of the mean size) in rev-vdW-DF2, 0.33 (37%) in r²SCAN+rVV10, 0.18 (21%) in optB88-vdW and 0.27 (30%) in RPBE. These are too few for a pass.", "A lower arrangement may exist. A fragment that is no step's reactant has seldom had such a start.", "Of 161 random states and tops on covered faces, a search twice as long from another seed found one lower by over 0.1 eV for 29 (18%), by 1.12 eV at most, and only a higher one for 25. It found one for 1 of the 2 that had none.", "In 14 random cases with no spin in the narrower cells, VASP's r²SCAN+rVV10 gave the saddles' heights over their two ends within 0.008 eV of this program's on average (1.0% of their mean size), and 0.04 eV at worst."], "outcome": "The top is a saddle that was converged on DFT's forces, with a negative curvature along its mode. DFT relaxations from its two sides gave the structures before and after it. Those could stop at 0.05 eV/Å, so either may be a shelf and no true minimum.", "top_above_the_reactants_eV": {"covered": {"rev-vdW-DF2": 1.16, "r²SCAN+rVV10": 1.19, "optB88-vdW": 1.17, "RPBE": 1.41, "range": "0.25 eV, 20% of their mean size (0.03 eV without RPBE)"}, "clean": {"rev-vdW-DF2": 0.4, "r²SCAN+rVV10": 0.38, "optB88-vdW": 0.51, "RPBE": 0.5}}, "top_above_the_free_molecule_eV": {"covered": {"rev-vdW-DF2": -0.5, "r²SCAN+rVV10": -0.9, "optB88-vdW": -0.83, "RPBE": 1.84, "range": "2.74 eV, 269% of their mean size (0.40 eV without RPBE)", "signs": "differ, but only by RPBE's"}, "clean": {"rev-vdW-DF2": -3.11, "r²SCAN+rVV10": -3.87, "optB88-vdW": -2.95, "RPBE": 0.34}}, "rise_of_the_top_from_the_clean_face_eV": {"rev-vdW-DF2": 2.61, "r²SCAN+rVV10": 2.97, "optB88-vdW": 2.12, "RPBE": 1.5, "range": "1.47 eV, 64% of their mean size (0.85 eV without RPBE)", "signs": "agree"}, "rates": {"about": "By transition-state theory, at kT/h over the highest in free energy of the top and the two sides, with no tunnelling, diffusion or count of equivalent paths. Where two fragments meet, a constant is per site, and is to be multiplied by both coverages. The adsorbate's atoms vibrate harmonically on a rigid slab, with imaginary modes and those under 50 cm⁻¹ raised to that, which understates the entropy of what is loosely bound. They leave out the layer's own vibrations and the entropy of its arrangements. The products apart have no energy here, so no rise to them is counted.", "°C": [200, 300, 400], "forward": {"rev-vdW-DF2_zero_point_change_to_the_top_eV": -0.16, "rev-vdW-DF2_prefactor_over_the_top_at_300_°C_per_s": "3.3e+12", "log10_rate_constant_per_s": {"rev-vdW-DF2": [1.8, 3.7, 5.1], "r²SCAN+rVV10": [1.5, 3.5, 4.9], "optB88-vdW": [1.6, 3.6, 5.0], "RPBE": [-0.9, 1.5, 3.2], "range": [2.7, 2.2, 1.9], "range_without_RPBE": [0.3, 0.2, 0.2]}}, "from_the_gas": {"about": "Of an ideal gas that is trapped at every collision, and then either leaves or takes this step, on 15 sites a nm². It assumes a free way to where the path begins, which may be a ready hole in the layer, so the real chance may be orders of magnitude lower.", "collisions_per_site_and_s_at_10_Pa": [4600.0, 4200.0, 3800.0], "log10_chance_per_collision_if_the_way_in_is_free": {"rev-vdW-DF2": [-0.9, -1.8, -2.4], "r²SCAN+rVV10": [0.0, 0.0, -0.1], "optB88-vdW": [0.0, 0.0, -0.2], "RPBE": [-25.7, -22.3, -19.9], "range": [25.7, 22.3, 19.8], "range_without_RPBE": [0.9, 1.8, 2.3]}}}, "in_rev-vdW-DF2": {"apart": {"Rh(acac)(cod)*": "C to 1 Rh"}, "along_the_path": {"before": {"eV_against_the_top_on_the_structures_mesh": -0.9, "parting_C33–H34_Å": 1.11, "bonded": "C to 1 Rh"}, "top": {"eV_against_the_top_on_the_structures_mesh": 0.0, "parting_C33–H34_Å": 1.66, "bonded": "C to 1 Rh (×2); H to 1 Rh; Rh to a spectator's O"}, "after": {"eV_against_the_top_on_the_structures_mesh": -0.27, "parting_C33–H34_Å": 2.58, "bonded": "C to 1 Rh (×2); H to 2 Rh; Rh to a spectator's O"}}, "at_the_top": {"bonds_to_the_slab_Å": {"C8–Rh(s)": [2.33], "C33–Rh(s)": [2.23], "H34–Rh(s)": [1.59]}, "own_bonds_Å": {"C2–C6": 1.5, "Rh1–O7": 2.08, "C6–O7": 1.26, "C6–C8": 1.45, "C8–C10": 1.44, "C10–C11": 1.5, "Rh1–O15": 2.07, "C10–O15": 1.27, "Rh1–C16": 2.11, "Rh1–C18": 2.1, "C16–C18": 1.43, "C18–C20": 1.52, "C20–C23": 1.54, "Rh1–C26": 2.13, "C23–C26": 1.51, "Rh1–C28": 2.15, "C26–C28": 1.41, "C28–C30": 1.52, "C16–C33": 1.5, "C30–C33": 1.53}, "bader_charge_e": 0.57, "bader_charges_e": {"Rh1": 0.8, "C2": 0.01, "C6": 0.81, "O7": -1.09, "C8": -0.12, "C10": 0.8, "C11": 0.01, "O15": -1.08, "C16": -0.08, "C18": -0.07, "C20": 0.06, "C23": 0.06, "C26": -0.06, "C28": -0.09, "C30": 0.04, "C33": -0.08}, "work_function_eV": {"the_layer_alone": 5.82, "with_it": 4.63}, "wavenumbers_cm-1": "726i 39 46 56 70 101 107 110 113 120 130 138 178 190 200 211 248 266 269 275 310 345 358 383 417 420 437 460 494 540 542 588 601 633 664 684 693 710 769 805 811 855 858 869 882 900 920 924 946 961 983 993 994 1002 1003 1006 1016 1043 1069 1139 1167 1177 1178 1193 1213 1222 1238 1278 1287 1318 1342 1346 1352 1360 1381 1402 1410 1413 1425 1428 1430 1437 1462 1473 1483 1524 1968 2890 2904 2929 2940 2946 2956 2965 2971 2991 3007 3007 3023 3037 3041 3043 3050 3058 3067", "to_the_nearest_spectators_Å": ["Rh1–O(l) 2.39", "H17–O(l) 2.17", "H29–O(l) 2.27"], "structure_Å": "Rh1 0.00 0.00 3.43; C2 2.57 -3.47 2.92; H3 3.41 -2.93 2.47; H4 2.40 -4.41 2.37; H5 2.84 -3.71 3.96; C6 1.35 -2.59 2.94; O7 1.53 -1.41 3.34; C8 0.07 -3.16 2.56; H9 0.09 -4.23 2.39; C10 -1.20 -2.67 3.01; C11 -2.39 -3.59 2.96; H12 -2.74 -3.78 3.99; H13 -2.16 -4.54 2.47; H14 -3.21 -3.09 2.42; O15 -1.41 -1.51 3.50; C16 -1.55 1.41 3.28; H17 -2.44 0.91 2.89; C18 -1.24 1.17 4.65; H19 -1.92 0.47 5.16; C20 -0.50 2.13 5.57; H21 -0.91 2.05 6.59; H22 -0.69 3.17 5.25; C23 1.01 1.83 5.60; H24 1.59 2.74 5.85; H25 1.21 1.10 6.39; C26 1.50 1.24 4.29; H27 2.38 0.60 4.38; C28 1.20 1.73 3.01; H29 1.86 1.43 2.19; C30 0.36 2.98 2.76; H31 0.77 3.54 1.91; H32 0.43 3.66 3.63; C33 -1.10 2.62 2.52; H34 -0.62 1.85 1.13; H35 -1.78 3.49 2.64; Rh(s) 0.15 -2.40 0.36; Rh(s) -1.84 2.58 0.41; O(l) -0.10 -0.70 1.14; O(l) -2.92 0.93 0.78; O(l) 1.94 1.03 -0.05"}}, "notes": ["Rh(acac)(cod)* is bound differently on the clean face (Rh to 5 Rh; C to 1 Rh (×4); O to 1 Rh (×2); H to 1 Rh), so the two faces' values are of unlike states.", "The two faces' tops are bound in unlike ways, so their difference includes a change of path.", "In RPBE the reactant lies above the free molecule at this structure, so barriers and rates from that state mean little there."], "doubts": ["The barrier to getting through the layer from the gas has no estimate here, and may be what limits this step.", "Some of these results are doubtful; see the notes after them."], "notes_on_the_results": {"doubts": ["Rh(acac)(cod)*, with the layer, moves an atom of the slab by about 0.78 Å, so it doesn't simply lie on the face as that was cut.", "The top, with the layer, moves an atom of the slab by about 1.16 Å, so it doesn't simply lie on the face as that was cut."]}, "run_times": ["a search for a fragment's layers with the learned potential PET-MAD (160 atoms): 5,590 s on 16 vCPUs (Intel Xeon).", "anneals by molecular dynamics, and relaxations with a learned potential, and not DFT (134 atoms): 45 s on one shared H100.", "relaxations with a learned potential, and not DFT (134 atoms): 1 s on one shared H100.", "rev-vdW-DF2 relaxation of a slab in our DFT code, 5 runs (134 atoms): 206 to 1,100 s each on 16 vCPUs (AMD EPYC, Intel Xeon).", "rev-vdW-DF2 single point on a slab in our DFT code, with a search for lower electronic states, 4 runs (134 to 169 atoms): 123 to 921 s each on 16 vCPUs (AMD EPYC, Intel Xeon).", "a search for a fragment's poses with the learned potential PET-MAD (155 atoms): 2,779 s on 16 vCPUs (AMD EPYC).", "a search for a step's saddles with the learned potential PET-MAD, 3 runs (155 to 169 atoms): 956 to 2,089 s each on 16 vCPUs (AMD EPYC).", "a search for a fragment's poses among spectators with the learned potential PET-MAD (169 atoms): 3,794 s on 16 vCPUs (Intel Xeon).", "rev-vdW-DF2 search for a saddle and its ends in our DFT code, with the learned potential PET-MAD choosing the steps (169 atoms): 3,669 s on 16 vCPUs (AMD EPYC).", "r²SCAN+rVV10 single point on a slab in our DFT code, with a search for lower electronic states, 2 runs (134 to 169 atoms): 679 to 1,243 s each on 16 vCPUs (Intel Xeon).", "optB88-vdW single point on a slab in our DFT code, with a search for lower electronic states, 2 runs (134 to 169 atoms): 192 to 217 s each on 16 vCPUs (AMD EPYC, Intel Xeon).", "RPBE single point on a slab in our DFT code, with a search for lower electronic states, 2 runs (134 to 169 atoms): 86 to 137 s each on 16 vCPUs (AMD EPYC).", "rev-vdW-DF2 force constants of an adsorbate by finite differences in our DFT code, 6 runs (169 atoms): 2,092 to 3,834 s each on 16 vCPUs (AMD EPYC, Intel Xeon)."]}